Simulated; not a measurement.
{"material": "amorphous SiO₂/largely crystalline HfO₂ with an oxide layer of 50% Ba and 50% Sr", "family": "dipole layers between amorphous silica and largely crystalline hafnia", "design": {"dopant": "Ba", "codopant": "Sr", "share": 50}, "added_cations_1e14_per_cm2": {"Ba": 3.63, "Sr": 3.63}, "method": "Learned potentials made this structure. NEP89 quenched the two films, and PET-MAD relaxed them, and then, with every mass set to 25 u, melted the middle of the stack at 5000 K, held it at 3200 K for 4.5 ps, cooled it to 1400 K in 9 ps and then to 100 K, and relaxed it. r²SCAN at 500 eV (PAW, Γ point, dipole correction) then relaxed it for up to 12 steps, towards 0.12 eV/Å. Atoms tagged 0 stayed where the potentials put them, and those tagged 2 moved as one body. The undoped stacks' and crystalline oxides' values were calculated beforehand in the DFT code, with the same PAW files. A threshold shift is the vacuum step of a blank, which is the same stack with a layer of HfO₂, less this stack's.", "check_against_measurements": "This method missed its check: for six elements, differences between mean shifts were 0.32 V off, where 0.25 was allowed and predicting no change gives 0.44. That supports a large change's direction, and not its size. The other quantities are unchecked. No measured shift was compared for Ba. Measured with Sr alone, in other stacks: the most negative of five caps of unknown dose (Kirsch et al., Applied Physics Letters, 2008), whose shifts were 0.25 to 0.6 V in size (Sivasubramani et al., VLSI Symposium 2007).", "limits": "There is no silicon channel, gate metal or fixed charge, and the layer was put at the interface by hand. The potentials have no explicit long-range electrostatics. PET-MAD's energies favour large dipoles more than r²SCAN's do, so it probably exaggerates differences between layers. The slab's free faces can set its gap. The melt's height is fixed by an assumed volume for each oxide, which the added thickness mostly repeats.", "note": "This is one small glass. Its step scatters from glass to glass by 0.6 to 1.2 V, depending on the layer, so only the mean of many is a prediction. A state's shares are as the DFT code divides it among the atoms, and another division would give other shares.", "zero_of_the_shifts": "The blank only adds HfO₂ to HfO₂, which should shift nothing, yet its vacuum step lies 0.26 ± 0.05 V from that of the stack with no layer, for an unknown cause. So the zero of these shifts is unsure by about that much, and those from the blank were mostly more negative than the measured ones.", "threshold_shift_of_all_cells_V": {"mean": -1.174, "standard_error": 0.09, "cells": 127, "mean_from_the_stack_with_no_layer": -0.912}, "r2SCAN": {"vacuum_step_hafnia_less_silica_eV": -0.315, "slab_gap_eV": 4.18, "highest_filled_state_shares": {"O": 0.95, "Si": 0.0, "Hf": 0.05, "Ba": 0.0, "Sr": 0.0}, "lowest_empty_state_shares": {"O": 0.59, "Si": 0.08, "Hf": 0.08, "Ba": 0.15, "Sr": 0.09}, "threshold_shift_V": -1.311, "largest_force_left_eV_per_angstrom": 0.1, "dopants": {"Ba": {"effective_coordination_number": 5.27, "oxygen_bond_angstrom": 2.771, "share_of_its_oxygens_on_Si": 0.78, "share_of_its_oxygens_on_Hf": 0.26}, "Sr": {"effective_coordination_number": 4.7, "oxygen_bond_angstrom": 2.463, "share_of_its_oxygens_on_Si": 0.68, "share_of_its_oxygens_on_Hf": 0.37}}, "Si_O_Si_bridges": 41, "oxygens_on_one_Si": 14, "O_O_bonds": 0}, "structure_from_the_learned_potentials": {"cell_angstrom": [10.5, 10.5, 30.0], "elements": "O Si O O O O O O O O O O O Si Si Si O O Si Si O O O O Si Si O Si Si O Si O Si O O O O Si O Si Si O O O Si O O O O O Si O O O O O O O Si O Si O Si O O Si Si Si Si O O O O Hf O O O Hf O O O Hf O O Hf O O Hf Hf O O Hf O O O O Hf O O O O Hf Hf O Hf O Hf Hf O Hf O O O Hf O O Hf O O Hf O O O Hf Hf O Hf O O O O Hf Hf O O Hf O O O O O Hf O O Ba O O O Sr Sr O Ba Ba O O Ba O Sr Sr O", "tags": "1001100011101111001100100000111001101100011111010110100111100001110011001211212221112211222111111221212222212112122211212211211122122112211122211111111111111111", "positions_angstrom": [[5.446, 7.666, 12.3], [8.002, 7.991, 6.367], [7.133, 3.147, 7.738], [7.836, 6.566, 9.835], [2.631, 5.616, 11.426], [8.863, 3.274, 5.83], [6.727, 7.056, 5.98], [1.797, 2.548, 8.817], [8.399, 4.078, 16.9], [0.814, 4.09, 17.353], [5.01, 5.738, 10.334], [3.029, 1.208, 6.903], [0.434, 7.256, 14.32], [5.704, 9.242, 12.34], [10.038, 1.035, 12.027], [1.278, 3.896, 15.862], [7.755, 9.486, 5.705], [6.931, 1.698, 5.481], [6.529, 2.409, 14.543], [1.786, 1.72, 13.905], [6.109, 5.636, 8.113], [7.339, 0.576, 7.841], [0.1, 3.739, 10.497], [2.779, 5.827, 8.718], [5.842, 5.8, 6.526], [6.678, 1.872, 8.608], [9.803, 2.257, 8.286], [6.895, 0.259, 6.282], [4.53, 8.9, 9.77], [10.4, 4.189, 14.969], [8.791, 4.418, 15.396], [10.271, 7.116, 8.498], [10.006, 3.238, 6.967], [2.316, 0.246, 14.121], [6.223, 2.276, 12.86], [5.298, 10.439, 6.285], [5.261, 3.216, 15.229], [7.332, 2.655, 11.653], [10.113, 4.796, 7.413], [2.876, 5.554, 7.119], [8.895, 7.682, 9.156], [6.739, 2.032, 10.211], [8.624, 1.743, 11.914], [4.809, 9.897, 11.032], [8.736, 8.909, 11.907], [8.784, 7.534, 12.793], [8.03, 8.326, 7.951], [0.228, 1.71, 13.331], [1.516, 6.285, 6.534], [5.066, 9.797, 13.685], [9.333, 7.404, 14.402], [4.183, 9.732, 8.45], [7.279, 9.586, 12.008], [0.881, 2.665, 6.318], [4.234, 6.1, 6.395], [9.236, 8.662, 10.379], [8.584, 5.951, 14.82], [3.317, 7.894, 10.218], [3.392, 6.23, 10.192], [3.01, 3.944, 6.925], [10.464, 6.344, 7.074], [6.355, 4.455, 5.71], [4.367, 0.51, 7.488], [9.872, 9.959, 12.44], [0.344, 1.144, 10.604], [6.246, 6.456, 9.478], [2.219, 2.569, 7.237], [7.271, 3.165, 6.125], [0.312, 2.482, 9.597], [5.783, 8.002, 9.346], [9.401, 7.14, 6.068], [5.075, 1.674, 8.391], [4.005, 6.864, 20.432], [9.192, 10.141, 24.091], [2.026, 1.668, 18.645], [9.148, 7.482, 18.906], [5.692, 8.677, 22.698], [9.088, 6.15, 20.411], [2.192, 0.9, 22.511], [2.193, 3.426, 22.699], [7.443, 0.934, 24.467], [0.91, 3.288, 19.159], [9.362, 2.327, 18.82], [6.915, 1.085, 15.326], [7.441, 7.559, 22.988], [3.94, 6.185, 24.459], [2.579, 4.297, 19.728], [4.013, 8.28, 18.673], [2.193, 10.142, 24.092], [3.943, 8.993, 24.519], [9.19, 0.895, 22.508], [7.445, 8.759, 19.417], [7.474, 2.253, 20.766], [0.11, 4.922, 20.091], [6.149, 7.416, 18.477], [7.484, 7.431, 20.901], [5.85, 0.94, 20.326], [3.942, 0.935, 24.463], [2.192, 8.676, 22.7], [2.573, 4.846, 15.581], [5.693, 6.152, 22.506], [2.023, 6.055, 20.334], [3.942, 2.31, 22.992], [9.192, 3.42, 22.703], [5.692, 4.894, 24.088], [7.439, 3.745, 24.518], [3.941, 7.561, 22.989], [7.534, 3.277, 18.597], [7.441, 8.993, 24.514], [4.598, 4.926, 16.277], [8.895, 10.036, 18.692], [0.444, 3.742, 24.518], [5.486, 9.693, 19.257], [5.693, 10.144, 24.091], [9.194, 8.672, 22.7], [0.44, 6.183, 24.468], [9.18, 0.891, 20.32], [2.73, 9.534, 19.557], [9.196, 6.144, 22.507], [2.172, 0.722, 20.389], [2.186, 6.149, 22.509], [3.943, 3.744, 24.517], [0.506, 2.122, 20.876], [0.343, 8.708, 19.015], [0.442, 7.555, 22.993], [4.068, 6.198, 17.834], [5.515, 5.778, 19.332], [0.685, 9.224, 17.194], [0.443, 8.992, 24.519], [7.442, 6.186, 24.459], [6.222, 1.78, 18.539], [2.192, 4.893, 24.091], [7.441, 2.308, 22.993], [0.385, 7.347, 20.895], [7.468, 4.964, 19.767], [0.443, 2.307, 22.992], [5.692, 3.427, 22.697], [7.446, 4.204, 11.53], [3.99, 1.641, 20.805], [1.841, 7.248, 18.719], [5.695, 0.901, 22.51], [9.192, 4.892, 24.091], [0.44, 0.932, 24.463], [3.926, 8.884, 16.812], [3.83, 0.972, 16.711], [0.333, 10.164, 20.419], [7.495, 10.211, 20.795], [2.501, 2.798, 12.959], [0.709, 4.67, 12.484], [1.897, 7.342, 16.323], [7.818, 3.511, 14.443], [3.988, 2.742, 11.045], [9.5, 0.346, 16.176], [5.744, 4.332, 17.934], [1.654, 2.342, 15.466], [2.636, 8.619, 12.886], [8.601, 8.553, 15.234], [6.084, 8.608, 15.526], [6.616, 5.764, 13.054], [5.38, 6.245, 15.184]]}, "structure_after_r2SCAN": {"cell_angstrom": [10.5, 10.5, 30.0], "elements": "O Si O O O O O O O O O O O Si Si Si O O Si Si O O O O Si Si O Si Si O Si O Si O O O O Si O Si Si O O O Si O O O O O Si O O O O O O O Si O Si O Si O O Si Si Si Si O O O O Hf O O O Hf O O O Hf O O Hf O O Hf Hf O O Hf O O O O Hf O O O O Hf Hf O Hf O Hf Hf O Hf O O O Hf O O Hf O O Hf O O O Hf Hf O Hf O O O O Hf Hf O O Hf O O O O O Hf O O Ba O O O Sr Sr O Ba Ba O O Ba O Sr Sr O", "tags": "1001100011101111001100100000111001101100011111010110100111100001110011001211212221112211222111111221212222212112122211212211211122122112211122211111111111111111", "positions_angstrom": [[5.822, 7.628, 11.966], [8.002, 7.991, 6.367], [7.133, 3.147, 7.738], [7.853, 6.576, 9.848], [2.666, 5.716, 11.407], [8.863, 3.274, 5.83], [6.727, 7.056, 5.98], [1.797, 2.548, 8.817], [8.655, 4.185, 16.716], [1.043, 4.406, 17.129], [4.982, 5.758, 10.284], [3.029, 1.208, 6.903], [0.666, 7.356, 14.147], [5.894, 9.196, 12.239], [10.126, 1.144, 12.021], [1.518, 4.062, 15.666], [7.755, 9.486, 5.705], [6.931, 1.698, 5.481], [6.759, 2.497, 14.465], [1.954, 1.935, 13.763], [6.109, 5.636, 8.113], [7.339, 0.576, 7.841], [0.076, 3.836, 10.418], [2.779, 5.827, 8.718], [5.842, 5.8, 6.526], [6.678, 1.872, 8.608], [9.803, 2.257, 8.286], [6.895, 0.259, 6.282], [4.604, 8.915, 9.747], [10.622, 4.284, 14.765], [9.024, 4.521, 15.221], [10.271, 7.116, 8.498], [10.006, 3.238, 6.967], [2.709, 0.552, 13.867], [6.334, 2.255, 12.842], [5.298, 10.439, 6.285], [5.486, 3.256, 15.173], [7.349, 2.638, 11.584], [10.113, 4.796, 7.413], [2.876, 5.554, 7.119], [8.895, 7.682, 9.156], [6.83, 1.885, 10.197], [8.756, 1.945, 11.928], [4.938, 9.886, 11.007], [8.856, 9.012, 11.844], [8.974, 7.621, 12.692], [8.03, 8.326, 7.951], [0.37, 1.716, 13.337], [1.516, 6.285, 6.534], [5.239, 9.55, 13.641], [9.571, 7.521, 14.286], [4.183, 9.732, 8.45], [7.427, 9.728, 11.982], [0.881, 2.665, 6.318], [4.234, 6.1, 6.395], [9.274, 8.724, 10.307], [8.834, 6.064, 14.684], [3.357, 7.954, 10.198], [3.403, 6.306, 10.156], [3.01, 3.944, 6.925], [10.464, 6.344, 7.074], [6.355, 4.455, 5.71], [4.367, 0.51, 7.488], [9.979, 10.057, 12.378], [0.398, 1.233, 10.593], [6.255, 6.463, 9.483], [2.219, 2.569, 7.237], [7.271, 3.165, 6.125], [0.321, 2.543, 9.58], [5.786, 7.986, 9.212], [9.401, 7.14, 6.068], [5.075, 1.674, 8.391], [4.316, 7.055, 20.201], [9.494, 10.321, 23.82], [2.284, 1.884, 18.366], [9.455, 7.657, 18.64], [5.993, 8.857, 22.427], [9.395, 6.338, 20.151], [2.494, 1.08, 22.24], [2.494, 3.605, 22.428], [7.744, 1.114, 24.196], [1.163, 3.483, 18.896], [9.659, 2.488, 18.57], [7.249, 1.198, 15.218], [7.743, 7.739, 22.717], [4.242, 6.365, 24.188], [2.852, 4.461, 19.459], [4.262, 8.436, 18.462], [2.494, 10.322, 23.822], [4.245, 9.173, 24.248], [9.492, 1.074, 22.237], [7.748, 8.936, 19.152], [7.756, 2.432, 20.487], [0.41, 5.106, 19.869], [6.466, 7.596, 18.164], [7.743, 7.591, 20.612], [6.129, 1.082, 20.064], [4.244, 1.115, 24.192], [2.494, 8.855, 22.429], [2.846, 4.956, 15.372], [5.994, 6.331, 22.235], [2.321, 6.206, 20.102], [4.244, 2.49, 22.721], [9.494, 3.6, 22.432], [5.994, 5.074, 23.817], [7.741, 3.924, 24.247], [4.242, 7.741, 22.718], [7.792, 3.405, 18.428], [7.743, 9.173, 24.243], [4.85, 5.011, 16.156], [9.233, 10.198, 18.455], [0.745, 3.922, 24.247], [5.764, 9.832, 19.029], [5.995, 10.323, 23.82], [9.495, 8.852, 22.429], [0.741, 6.363, 24.197], [9.492, 1.057, 20.066], [3.008, 9.776, 19.235], [9.497, 6.324, 22.236], [2.466, 0.942, 20.116], [2.488, 6.329, 22.238], [4.244, 3.924, 24.246], [0.804, 2.316, 20.609], [0.649, 8.9, 18.77], [0.743, 7.735, 22.722], [4.359, 6.339, 17.642], [5.878, 5.993, 19.13], [0.993, 9.355, 16.929], [0.744, 9.171, 24.248], [7.743, 6.366, 24.188], [6.494, 1.91, 18.286], [2.493, 5.073, 23.82], [7.742, 2.487, 22.722], [0.679, 7.539, 20.627], [7.791, 5.141, 19.546], [0.744, 2.487, 22.721], [5.994, 3.607, 22.426], [7.165, 4.175, 11.312], [4.288, 1.827, 20.536], [2.168, 7.439, 18.519], [5.996, 1.081, 22.24], [9.494, 5.072, 23.82], [0.742, 1.112, 24.192], [4.146, 8.944, 16.579], [4.039, 1.041, 16.472], [0.649, 10.355, 20.172], [7.798, 10.384, 20.523], [2.465, 3.103, 12.808], [0.706, 4.91, 12.345], [2.153, 7.364, 16.169], [8.002, 3.659, 14.26], [4.141, 3.148, 11.041], [9.758, 0.517, 15.988], [6.043, 4.494, 17.789], [1.861, 2.485, 15.348], [2.778, 8.807, 12.862], [8.866, 8.668, 15.124], [6.37, 8.547, 15.54], [6.914, 5.829, 12.946], [5.68, 6.255, 15.017]]}, "run_times": ["melt and quench of 2 cells with the learned potential PET-MAD, 64 runs (160 atoms): 2,020 to 5,320 s each on 4 vCPUs (AMD EPYC, Intel Xeon).", "r²SCAN relaxation, 127 runs (160 atoms): 115 to 1,219 s each on 16 vCPUs (AMD EPYC, Intel Xeon).", "HSE06 single point, 4 runs (160 atoms): 393 to 486 s each on 16 vCPUs (AMD EPYC)."]}